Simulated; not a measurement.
{"formula": "Ba3Yb4O9", "space_group": "R3", "property": "magnetic ground state among collinear orders", "method": {"name": "r²SCAN", "program": "dft", "known_error": "On compounds of Ce, Yb and the actinides in our tests, it told rightly whether a magnet has a net moment or is an antiferromagnet in 29 of 41, and gave moments to 30 of 43 that have no magnetic order."}, "notes": ["The moments are spins alone, and a site's is that within a sphere whose radius is about 0.4 of its atom's shortest bond.", "A label such as Yb1 counts that element's sites, in the structure's order.", "The values with spin–orbit coupling rest on a further run, with no atom moved and the spins started along c. All the others leave it out.", "r²SCAN binds trivalent Yb too weakly, by about 0.6 eV for each Yb atom beyond its usual error, and divalent YbCl₂ by 0.4, in our tests against measurement. It also puts Yb's filled 4f levels too high, which narrows the gap of a compound of divalent Yb or closes it.", "Beside the open 4f shell of trivalent Ce, Eu or Yb, the gap in r²SCAN usually opens at the 4f levels, and was 4 to 8 times too narrow in our tests on five oxides.", "With spin–orbit coupling a gap in r²SCAN is usually too narrow, so it needn't be nearer the real one than the gap without."], "caution": "Some of these results are doubtful; see the notes after them.", "values": {"magnetic_order": "ferromagnetic", "kind_of_order_is_decided_in_this_method": false, "net_moment_μB_per_formula_unit": 4.0, "magnetisation_T": 0.18, "site_moments_μB": {"Yb1": 0.93, "Yb2": 0.93, "Yb3": 0.93, "Yb4": 0.93, "O1": 0.03, "O3": 0.03}, "with_spin_orbit": {"sizes_of_spin_moments_μB": {"Yb": 0.85}, "net_spin_moment_μB_per_formula_unit": 3.66}, "without_it_on_the_same_k_points": {"sizes_of_spin_moments_μB": {"Yb": 0.93}, "net_spin_moment_μB_per_formula_unit": 4.0}, "list_of_orders_from_another_structure_or_filling": [{"order": "spins opposed in none of the Yb3–Yb4 pairs at 3.11 Å, none of the Yb1–Yb2 pairs at 3.11 Å, 1/3 of the Yb2–Yb3 pairs at 3.50 Å, 1/3 of the Yb1–Yb4 pairs at 4.34 Å, 1/3 of the Yb2–Yb4 pairs at 4.36 Å and 1/3 of the Yb1–Yb3 pairs at 4.36 Å", "energy_meV_per_magnetic_atom": -182}, {"order": "spins opposed in none of the Yb3–Yb4 pairs at 3.11 Å, all of the Yb1–Yb2 pairs at 3.11 Å, 1/3 of the Yb2–Yb3 pairs at 3.50 Å, 1/3 of the Yb1–Yb4 pairs at 4.34 Å, 1/3 of the Yb2–Yb4 pairs at 4.36 Å and 2/3 of the Yb1–Yb3 pairs at 4.36 Å", "energy_meV_per_magnetic_atom": -181}, {"order": "spins opposed in none of the Yb3–Yb4 pairs at 3.11 Å, all of the Yb1–Yb2 pairs at 3.11 Å, 1/3 of the Yb2–Yb3 pairs at 3.50 Å, 2/3 of the Yb1–Yb4 pairs at 4.34 Å, 1/3 of the Yb2–Yb4 pairs at 4.36 Å and 2/3 of the Yb1–Yb3 pairs at 4.36 Å", "energy_meV_per_magnetic_atom": -181}, {"order": "parallel spins", "energy_meV_per_magnetic_atom": 0}, {"order": "spins opposed in all of the Yb3–Yb4 pairs at 3.11 Å, all of the Yb1–Yb2 pairs at 3.11 Å, none of the Yb2–Yb3 pairs at 3.50 Å, all of the Yb1–Yb4 pairs at 4.34 Å, all of the Yb2–Yb4 pairs at 4.36 Å and all of the Yb1–Yb3 pairs at 4.36 Å", "energy_meV_per_magnetic_atom": 47}]}, "structure": {"cell": {"a": 6.013, "c": 25}, "sites": [["Ba", "3a", 0, 0, 0], ["Ba", "3a", 0, 0, 0.1624], ["Ba", "3a", 0, 0, 0.5839], ["Yb", "3a", 0, 0, 0.2991], ["Yb", "3a", 0, 0, 0.4232], ["Yb", "3a", 0, 0, 0.738], ["Yb", "3a", 0, 0, 0.8624], ["O", "9b", 0.0138, 0.5734, 0.0249], ["O", "9b", 0.1239, 0.3323, 0.9145], ["O", "9b", 0.2391, 0.8897, 0.4684]], "relaxed_in": "r²SCAN", "starting_structure": "a calculated one from the Materials Project"}, "ground_state": {"method": "r²SCAN", "program": "dft", "energy_above_hull_meV_per_atom": 0}, "notes_on_the_results": {"notes": ["By their coarse meshes of k-points, the list's energies can be several meV off.", "The crystal's relaxation moved far from the starting structure.", "The magnetic order is undecided, since an order that lay near or below parallel spins in rougher runs has no final run on this structure. The values are for the lowest that has one. The pairs that O bridges at over 140° are Yb–O–Yb at 4.33 Å (167°) and 4.36 Å (157°).", "This is the lowest state found from 37 collinear starts. The list's distances and energies, per Yb, are from rougher runs with fewer k-points, on the structure to which parallel spins first relaxed. With the two compared states relaxed and with the full k-points, the best other state (spins opposed in half of the Yb3–Yb4 pairs at 3.11 Å, half of Yb1–Yb2 at 3.11 Å, none of Yb2–Yb3 at 3.50 Å, 1/3 of Yb1–Yb4 at 4.34 Å, half of Yb2–Yb4 at 4.36 Å and half of Yb1–Yb3 at 4.36 Å) lies 1.4 meV per Yb higher. The list leaves out further states, from −181 up. In the list, the states at 0 and +47 are metals.", "Parallel spins gain 158 meV per Yb on leaving the crystal's symmetry, under which the electrons share a degenerate level's orbitals equally. That comes from filling some of those orbitals rather than others, together with the distortion, and mostly from the filling if the atoms hardly move.", "Spin–orbit coupling, which the search of orders leaves out, splits an f shell's levels by itself, so the real crystal may gain nothing by distorting.", "A distortion to a lower symmetry shifts atoms by up to 0.03 Å, which is averaged out in the structure that is given. Before that averaging, Yb2 has 6 O at 2.17 to 2.38 Å.", "Another order, which lay 63 meV per Yb below parallel spins in the rougher runs, has no final run on this state's structure. So their lead may be smaller.", "The list is from before parallel spins gained 158 meV per Yb, so its differences hold much of that gain, and aren't couplings of the spins."]}}